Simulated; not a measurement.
{"formula": "Zr2AuGa3", "space_group": "Fmmm", "property": "relaxed structure and formation energy", "method": {"name": "r²SCAN", "program": "our DFT code", "known_error": "On alloys and other crystals with few anions or none in our tests, it missed measured formation enthalpies by 0.05 eV per atom and volumes by 1.5% on average. Its competing phases and elements may have used any of our builds. Put on one zero, their energies agreed within 0.13 meV per atom in nine of ten, but about one magnetic run in fifty ended in another state."}, "notes": ["A learned potential took the relaxation's first steps, and DFT finished it. No distortion of lower symmetry was looked for, except any that an order of spins or orbitals brings, so the crystal may be unstable against one.", "The values with spin–orbit coupling rest on a further run, with no atom moved. All the others leave it out. In our tests on six compounds, our DFT code and VASP differed by 0.01 eV per atom on average in the coupling's effect on the formation energy.", "The hull is built from a list of measured and predicted phases of these elements, in the same method. Most of those were relaxed by a learned potential and then loosely by DFT, which in a few left the potential's cell as it was.", "In our tests the cohesive energies of 22 transition metals missed by 0.4 eV per atom on average, and a compound carries its elements' errors in proportion.", "The states at the Fermi level are averaged over about 0.1 eV.", "A label such as Zr1 counts that element's sites, in the structure's order.", "The formation energy is relative to ω-Zr (lower in r²SCAN than its usual form), fcc Au and α-Ga."], "values": {"formation_energy_eV_per_atom": -0.599, "energy_above_hull_meV_per_atom": 61, "cohesive_energy_eV_per_atom": 4.49, "band_gap_eV": 0.0, "states_at_fermi_level_per_eV_per_atom": 0.35, "unenhanced_sommerfeld_coefficient_mJ_per_K2_per_mol_of_atoms": 0.81, "density_g_per_cm3": 9.11, "volume_Å3_per_atom": 17.88, "magnetic_order": "none", "formation_energy_with_spin_orbit_eV_per_atom": -0.612, "band_gap_with_spin_orbit_eV": 0.0, "states_at_fermi_level_with_spin_orbit_per_eV_per_atom": 0.35, "dimensions_of_bonding": 3, "is_polar": false, "nearest_neighbours_Å": {"Ga–Ga": 2.5, "Au–Ga": 2.53, "Zr–Ga": 2.98, "Zr–Au": 2.99}, "neighbours": {"Zr1": "4 Au at 2.99 Å, 8 Ga (4 at 3.00 and 4 at 3.01 Å) and 2 Zr at 3.26 Å", "Zr2": "10 Ga (4 at 2.98, 2 at 2.99 and 4 at 3.00 Å), 2 Au at 3.01 Å and 2 Zr at 3.25 and 3.26 Å", "Au": "5 Ga (2 at 2.53, 1 at 2.54 and 2 at 3.26 Å) and 6 Zr (4 at 2.99 and 2 at 3.01 Å)", "Ga1": "2 Ga at 2.50 Å, 3 Au (1 at 2.54 and 2 at 3.26 Å) and 6 Zr (2 at 2.99 and 4 at 3.00 Å)", "Ga2": "2 Ga at 2.50 Å, 1 Au at 2.53 Å and 6 Zr (2 at 2.98, 2 at 3.00 and 2 at 3.01 Å)"}, "lowest_mixture_of_other_formulas": [{"formula": "ZrGa2", "space_group": "Imma", "share_of_atoms": 0.5, "formation_energy_eV_per_atom": -0.642, "structure_is_from": "our own calculations"}, {"formula": "ZrAuGa", "space_group": "P-6m2", "share_of_atoms": 0.5, "formation_energy_eV_per_atom": -0.68, "structure_is_from": "the Materials Project"}], "energy_above_that_mixture_meV_per_atom": 61}, "structure": {"cell": {"a": 6.511, "b": 8.701, "c": 15.145}, "sites": [["Zr", "8f", 0.25, 0.25, 0.25], ["Zr", "8g", 0.2498, 0, 0], ["Au", "8i", 0, 0, 0.333], ["Ga", "8i", 0, 0, 0.1655], ["Ga", "16m", 0, 0.2485, 0.0827]], "relaxed_in": "r²SCAN", "before_relaxation": {"source": "a calculated one from the Alexandria database", "space_group": "Fmmm", "cell": {"a": 6.494, "b": 8.801, "c": 15.34}, "sites": [["Zr", "8f", 0.25, 0.25, 0.25], ["Zr", "8g", 0.2492, 0, 0], ["Au", "8i", 0, 0, 0.3331], ["Ga", "8i", 0, 0, 0.1656], ["Ga", "16m", 0, 0.2489, 0.0828]]}}, "notes_on_the_results": {"notes": ["Another structure of this formula, one built by analogy with a form of Zr₂CuGa₃, in space group Cm, lies 45 meV per atom below the crystal. That structure has a formation energy of −0.645 eV per atom and 17.9 Å³ per atom, and is listed with 6 atoms in its primitive cell. On its own mesh of k-points, that structure's gap is zero in r²SCAN.", "The ZrGa₂ in the mixture lies 26 meV per atom below a measured form, which is in space group Cmmm (COD 1522709).", "No lower state came from starting with parallel spins."]}, "run_times": {"relaxation_and_ground_state": ["The learned potential PET-MAD, first guess at the structure, which DFT may not use (12 atoms): 14 s on 4 vCPUs (Intel Xeon).", "Our DFT code, r²SCAN single point, 4 runs (12 atoms): from 10 s (48 k-points, spin-polarised) to 34 s (189 k-points, spin-polarised, light settings) on 4 vCPUs (Intel Xeon), summing to 84 s.", "Our DFT code, r²SCAN single point (12 atoms, 504 k-points): 9 s on 16 vCPUs (Intel Xeon).", "Our DFT code, r²SCAN relaxation (12 atoms, 189 k-points, 6 steps): 14 s on 16 vCPUs (Intel Xeon).", "Our DFT code, r²SCAN single point with band energies (12 atoms, 245 k-points, bands at 183 k-points): 11 s on 16 vCPUs (Intel Xeon).", "Our DFT code, r²SCAN single point with density of states (12 atoms, 96 k-points, 768-point k-mesh for the density of states): 16 s on 16 vCPUs (Intel Xeon).", "Our DFT code, r²SCAN+SOC single point with density of states (12 atoms, 96 k-points, 768-point k-mesh for the density of states): 44 s on 16 vCPUs (Intel Xeon).", "Together these used 32 vCPU-minutes."]}}